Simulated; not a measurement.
{"formula": "AgIr(SO4)2", "space_group": "C2/m", "property": "Seebeck coefficient against doping and temperature", "of": {"carriers": "holes"}, "method": {"name": "Boltzmann equation at a constant relaxation time, on r²SCAN's bands with spin–orbit coupling", "program": "The DFT code and BoltzTraP2 26.3.1", "known_error": "In our only tests with gaps over 1 eV in r²SCAN, on three oxides and TiCoSb, whose gaps reach 2.2 eV, it fell short of all 14 measured coefficients, typically by a third."}, "notes": ["BoltzTraP2 interpolated the bands from 583 k-points that symmetry leaves distinct, and misses further points near the edges by about 1 meV.", "Each mass is that of one parabolic band with as many holes and the same conductivity or Seebeck coefficient.", "While one sign of carrier conducts, the coefficient depends on how the relaxation time changes with energy, and not on its length. The second set of values has scattering in proportion to the density of states, which in doped crystals missed measurements by more, nearly always falling short, and sometimes had the wrong sign.", "The highest power factor is sought among the dopings of 10¹⁷ to 10²¹ per cm³ that give the coefficient the carriers' own sign, and leave the Fermi level within 0.5 eV of the gap.", "Doping only moves the Fermi level in the static crystal's bands, which is crude at 10²¹ per cm³. Phonon drag and polarons are left out, and whether the crystal can be so doped or so heated isn't calculated.", "The remaining notes are on the crystal's structure and ground state.", "r²SCAN puts Cu's and Ag's filled d levels too high, so such a compound's gap is typically 0.8 to 1.5 eV too narrow, and can close."], "caution": "Some of these results are doubtful; see the notes after them.", "values": {"net_doping_per_cm3": [1e+18, 1e+19, 1e+20, 1e+21], "seebeck_coefficient_microvolt_per_K": {"300 K": [746, 547, 349, 151], "600 K": [784, 585, 386, 184], "900 K": [796, 598, 399, 195]}, "seebeck_coefficient_with_scattering_by_density_of_states_microvolt_per_K": {"300 K": [739, 541, 343, 155], "600 K": [789, 590, 392, 191], "900 K": [800, 601, 402, 198]}, "seebeck_coefficient_by_axis_microvolt_per_K": {"best conducting": {"300 K": [754, 555, 357, 159], "600 K": [790, 591, 392, 189], "900 K": [800, 601, 402, 198]}, "second": {"300 K": [699, 500, 301, 90], "600 K": [727, 528, 329, 120], "900 K": [746, 548, 349, 142]}, "third": {"300 K": [794, 595, 396, 182], "600 K": [864, 667, 468, 272], "900 K": [898, 700, 502, 303]}}, "conductivity_over_relaxation_time_1e18_per_ohm_m_s": {"300 K": [0.0065, 0.065, 0.64, 6.0], "600 K": [0.0052, 0.051, 0.51, 4.8], "900 K": [0.0041, 0.041, 0.41, 3.8]}, "conductivity_over_relaxation_time_by_axis_1e18_per_ohm_m_s": {"best conducting": {"300 K": [0.016, 0.16, 1.6, 16], "600 K": [0.014, 0.14, 1.4, 13], "900 K": [0.011, 0.11, 1.1, 11]}, "second": {"300 K": [0.0029, 0.029, 0.28, 2.1], "600 K": [0.0015, 0.015, 0.14, 1.1], "900 K": [0.00091, 0.0091, 0.089, 0.73]}, "third": {"300 K": [4e-05, 0.0004, 0.0041, 0.046], "600 K": [5.1e-05, 0.00051, 0.0051, 0.053], "900 K": [6.3e-05, 0.00063, 0.0063, 0.066]}}, "fermi_level_below_the_valence_band_top_eV": {"300 K": [-0.17, -0.11, -0.05, 0.02], "600 K": [-0.39, -0.27, -0.15, -0.02], "900 K": [-0.61, -0.44, -0.26, -0.06]}, "conductivity_mass_in_electron_masses": {"300 K": [4.4, 4.4, 4.4, 4.7], "600 K": [5.5, 5.5, 5.5, 5.9], "900 K": [6.9, 6.9, 6.9, 7.4]}, "seebeck_mass_in_electron_masses": {"300 K": [7.1, 7.1, 7.0, 6.2], "600 K": [4.7, 4.7, 4.7, 4.2], "900 K": [3.5, 3.5, 3.4, 3.1]}, "highest_power_factor_over_relaxation_time_1e10_W_per_m_K2_s": {"300 K": 14, "600 K": 16, "900 K": 14}, "doping_at_that_power_factor_per_cm3": {"300 K": 7e+20, "600 K": 9e+20, "900 K": 1e+21}, "seebeck_coefficient_at_that_power_factor_microvolt_per_K": {"300 K": 181, "600 K": 194, "900 K": 198}, "gap_of_these_bands_eV": 2.17}, "structure": {"cell": {"a": 7.971, "b": 5.164, "c": 7.334, "beta": 93.21}, "sites": [["Ag", "2a", 0, 0, 0], ["Ir", "2c", 0, 0, 0.5], ["S", "4i", 0.3666, 0, 0.7143], ["O", "4i", 0.2544, 0, 0.5464], ["O", "4i", 0.2884, 0, 0.8865], ["O", "8j", 0.0209, 0.2643, 0.2932]], "relaxed_in": "r²SCAN", "starting_structure": "a calculated one, made by putting other elements into a structure from the Materials Project or the Crystallography Open Database and relaxing it with the learned potential PET-OMat"}, "ground_state": {"method": "r²SCAN", "program": "dft", "energy_above_hull_meV_per_atom": 0, "magnetic_order": "none"}, "notes_on_the_results": {"notes": ["The bands have a gap of 2.17 eV, against a gap of 2.18 eV without spin–orbit coupling.", "Within 0.3 eV of their top, the valence bands have maxima at the zone-boundary point k = (0.5, 0.5, 0) (one valley). Here k is in the reciprocal axes of the conventional cell. Valleys with a barrier of under 15 meV between them count as one.", "The values without an axis are for grains of all orientations side by side. In so low a symmetry the axes are the conductivity's principal ones, which are found anew at each doping and temperature. It can conduct under 5% as well along the third as it does at best, so the coefficient there is of little use."]}, "run_times": {"this_property": ["r²SCAN+SOC single point with band energies, 3 runs (12 atoms, 64 k-points): from 15 s (bands at 82 k-points) to 51 s (bands at 293 k-points) on 16 vCPUs (AMD EPYC), summing to 97 s.", "BoltzTraP2, band interpolation and Boltzmann transport (12 atoms, 7 bands, 583 irreducible k-points): 10 s on 4 vCPUs (AMD EPYC).", "BoltzTraP2, band interpolation and search for valleys (12 atoms, 7 bands, 583 irreducible k-points): 4 s on 4 vCPUs (Intel Xeon).", "Together these used 27 vCPU-minutes."]}}